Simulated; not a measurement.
{"step": "Ti(N(CH3)2)Cl* → Ti(N(CH3)2)* + Cl*", "face": "Al₃Ti(110)", "about": "Part of a network of reactions for the thermal atomic layer deposition of Al3Ti on itself. The slab was cut from the crystal at rev-vdW-DF2's lattice (a = 3.833, c = 8.610 Å), and is 8.1 Å thick, with its lowest 57% of atoms held and Al outermost. In rev-vdW-DF2 it had the lowest surface energy of 23 endings of 9 low-index faces that aren't polar, each in its smallest cell, at chemical potentials midway between those of the film's equilibria with its two neighbouring solids. In rev-vdW-DF2's tests of this slab with Cl, CO and an adatom, a finer k-mesh than the energies' moved an energy of adsorption by up to 0.03 eV (1.9%), a wider cell (where the site was the same) by 0.007 eV (0.5%), and more held layers by 0.07 eV (4.5%), where the percentages are of those energies' mean size.", "method": "Plane-wave PAW DFT in our DFT code. rev-vdW-DF2 made the structures and vibrations, from starts that learned potentials proposed, and r²SCAN+rVV10, optB88-vdW and RPBE are single points on those structures. optB88-vdW is close kin to rev-vdW-DF2, so their agreement shows little, and RPBE has no dispersion, so it binds large fragments too weakly. A star marks what is adsorbed. Each fragment is alone in its cell on a clean face, where a film that grows is crowded and rough. Energies are electronic, with no zero-point energy unless they say so. The slab is Al66Ti18, with its lowest 48 atoms held, in a cell of 1.40 nm² by 25 Å, with a dipole correction. Its k-mesh is 2×2 shifted for structures and 3×3 shifted for energies, which are extrapolated from a Gaussian smearing of 0.2 eV. Each energy had a search for lower electronic states. rev-vdW-DF2's also tested for a magnet, and the other methods have spin only where it found one. Wavenumbers are with the slab held still, so by the reduced mass the stretch of a bond to one of its atoms is too low, by up to about half where that atom is much the lighter. Reactants and products are each at their lowest found, and apart, from runs that aren't among those timed here. Atoms count as bonded within 1.22 times the sum of their covalent radii plus 0.1 Å, and hollows of different stacking aren't told apart.", "search": "The learned potential PET-MAD began 18 scans and 40 guesses with the bonds half made, and refined the lowest, which it also tried at 24 other places. Another learned potential climbed from 32 copies of the lowest tops. DFT tried 4 of the lowest paths, and a lower one may exist. Moves between sites and conformers are taken to be faster than the step. One calculator jumped between all these structures, which is the likely cause of any warning on its trajectory's energy.", "known_errors": ["Against 15 barriers of small molecules on Ru, Rh, Ir and NiAl, derived from measurements (three are those of functionals that match molecular beams, one of them RPBE), the mean absolute error was 0.41 eV (46% of the mean size) in rev-vdW-DF2, 0.50 (55%) in r²SCAN+rVV10, 0.35 (39%) in optB88-vdW and 0.16 (18%) in RPBE. On average rev-vdW-DF2 put the 7 from the gas 0.56 eV (77%) too low, the 5 splittings on the surface 0.29 eV (31%) too low and the 3 recombinations 0.28 eV (22%) too high. In rev-vdW-DF2, 29 differences between them of over 0.2 eV (0.87 on average) were 58% off, and 86% had the right sign. So rev-vdW-DF2 missed our pass mark (0.2 eV and 25%, with differences under 50% off and 85% right in sign). RPBE met it. Trends between faces are barely tested. No measured case had a halogen, a precursor or a large ligand, or was on Mo or a silicide.", "In all 26 whole reactions that were checked against tabulated enthalpies (of metal halides, carbonyls and RuO₄), all four methods put the way from the gaseous precursor to the film too far uphill, by a mean 1.6 to 1.9 eV a molecule (47% to 57% of the mean size). Their spread doesn't show this error, and how it's shared among the steps is unknown.", "A random 162 steps were searched again on PET-MAD alone, about three times as hard and from another seed. In rev-vdW-DF2 its top was over 0.1 eV lower (about 14% of a typical barrier) in 24, and that much higher in 11. Only 10 of the lower ones were converged saddles that lead to the products, and those were at most 0.5 eV lower.", "As a test of the program alone, VASP made r²SCAN+rVV10 single points on the same structures for 1099 steps of smaller fragments without spin. Its barriers differed from our DFT code's by a mean 0.004 eV (0.6% of their mean size), and by at most 0.03."], "outcome": "The top is a saddle that was converged on DFT's forces, with a negative curvature along its mode. DFT relaxations from its two sides gave the structures before and after it. Those could stop at 0.05 eV/Å, so either may be a shelf and no true minimum.", "top_above_the_reactants_eV": {"rev-vdW-DF2": 0.92, "r²SCAN+rVV10": 0.94, "optB88-vdW": 0.89, "RPBE": 0.84, "range": "0.10 eV, 11% of their mean size (0.05 eV without RPBE)"}, "reaction_energy_eV": {"rev-vdW-DF2": 0.93, "r²SCAN+rVV10": 0.92, "optB88-vdW": 0.95, "RPBE": 0.9, "range": "0.05 eV, 5% of their mean size (0.03 eV without RPBE)", "signs": "agree"}, "rates": {"about": "By transition-state theory, at kT/h over the highest in free energy of the top and the two sides, with no tunnelling, diffusion or count of equivalent paths. Where two fragments meet, a constant is per site, and is to be multiplied by both coverages. The adsorbate's atoms vibrate harmonically on a rigid slab, with imaginary modes and those under 50 cm⁻¹ raised to that, which understates the entropy of what is loosely bound.", "°C": [200, 300, 400], "forward": {"rev-vdW-DF2_zero_point_change_to_the_top_eV": -0.01, "rev-vdW-DF2_prefactor_over_the_top_at_300_°C_per_s": "2.5e+12", "log10_rate_constant_per_s": {"rev-vdW-DF2": [2.7, 4.4, 5.6], "r²SCAN+rVV10": [2.4, 4.2, 5.4], "optB88-vdW": [2.8, 4.6, 5.9], "RPBE": [3.3, 5.0, 6.2], "range": [0.9, 0.8, 0.8], "range_without_RPBE": [0.4, 0.4, 0.5]}}, "backward": {"rev-vdW-DF2_zero_point_change_to_the_top_eV": 0.01, "rev-vdW-DF2_prefactor_over_the_top_at_300_°C_per_s": "4.8e+12", "log10_rate_constant_per_s": {"rev-vdW-DF2": [12.8, 12.8, 12.8], "r²SCAN+rVV10": [12.4, 12.5, 12.5], "optB88-vdW": [13.0, 13.1, 13.1], "RPBE": [13.0, 13.1, 13.1], "range": [0.6, 0.6, 0.6], "range_without_RPBE": [0.6, 0.6, 0.6]}}}, "in_rev-vdW-DF2": {"apart": {"Ti(N(CH3)2)Cl*": "Ti to 4 Al and 1 Ti; N to 1 Al; Cl to 1 Al", "Ti(N(CH3)2)*": "Ti to 4 Al and 1 Ti; N to 1 Al", "Cl*": "Cl to 2 Al"}, "along_the_path": {"before": {"eV_against_the_top_on_the_structures_mesh": -0.9, "parting_Ti1–Cl11_Å": 2.33, "bonded": "Ti to 4 Al and 1 Ti; N to 1 Al; Cl to 1 Al"}, "top": {"eV_against_the_top_on_the_structures_mesh": 0.0, "parting_Ti1–Cl11_Å": 3.71, "bonded": "Ti to 4 Al and 1 Ti; N to 1 Al; Cl to 1 Al"}, "after": {"eV_against_the_top_on_the_structures_mesh": -0.02, "parting_Ti1–Cl11_Å": 4.69, "bonded": "Ti to 4 Al and 1 Ti; N to 1 Al; Cl to 1 Al"}}, "at_the_top": {"bonds_to_the_slab_Å": {"Ti1–Ti(s)": [2.5], "Ti1–Al(s)": [2.76, 2.8, 2.83, 2.89], "N6–Al(s)": [2.0], "Cl11–Al(s)": [2.27]}, "own_bonds_Å": {"Ti1–N6": 2.13, "C2–N6": 1.48, "N6–C7": 1.48}, "bader_charge_e": -0.75, "bader_charges_e": {"Ti1": 0.85, "C2": 0.28, "N6": -1.36, "C7": 0.29, "Cl11": -0.84}, "work_function_eV": {"clean": 4.3, "with_it": 4.11}, "d_band_centre_of_the_bonded_atoms_when_clean_eV": 1.23, "moment_of_the_cell_μB": 1.21, "largest_move_of_a_slab_atom_Å": 0.22, "wavenumbers_cm-1": "28i 56 77 86 104 113 180 198 212 220 225 238 276 375 471 879 1018 1065 1087 1121 1199 1384 1410 1414 1428 1438 1453 2877 2888 2928 2944 2979 2989", "structure_Å": "Ti1 0.00 0.00 1.12; C2 -2.43 0.80 2.73; H3 -2.11 0.31 3.66; H4 -2.90 0.04 2.08; H5 -3.20 1.55 2.98; N6 -1.29 1.43 2.04; C7 -0.69 2.45 2.93; H8 -1.44 3.23 3.19; H9 0.16 2.94 2.45; H10 -0.34 2.00 3.87; Cl11 3.12 1.61 2.32; Ti(s) -0.22 -0.05 -1.37; Al(s) -1.52 -2.21 0.06; Al(s) 1.16 2.14 -0.16; Al(s) 1.20 -2.34 0.10; Al(s) -1.61 2.08 0.18; Al(s) 3.84 2.00 0.21"}}, "notes": ["In optB88-vdW, RPBE the top lies below the reactants or the products, so the barrier is only the rise to the higher of those."], "doubts": ["Some of these results are doubtful; see the notes after them."], "notes_on_the_results": {"doubts": ["Ti(N(CH3)2)Cl* has a moment in r²SCAN+rVV10 that differs from rev-vdW-DF2's by over 2 μB, so that energy may include the slab's own magnetism.", "Ti(N(CH3)2)Cl* had the program's warning on its electronic state: unconfirmed state.", "Ti(N(CH3)2)* had the program's warning on its electronic state: unconfirmed state."]}, "run_times": ["a search for a fragment's poses with the learned potential PET-MAD (95 atoms): 950 s on 16 vCPUs (AMD EPYC).", "a search for a step's saddles with the learned potential PET-MAD (95 atoms): 1,762 s on 16 vCPUs (AMD EPYC).", "rev-vdW-DF2 search for a saddle and its ends in our DFT code, with the learned potential PET-MAD choosing the steps, 2 runs (95 atoms): 798 to 1,086 s each on 16 vCPUs (AMD EPYC, Intel Xeon).", "rev-vdW-DF2 relaxation of a slab in our DFT code (84 atoms): 22 s on 16 vCPUs (AMD EPYC).", "rev-vdW-DF2 single point on a slab in our DFT code, with a search for lower electronic states, 3 runs (84 to 95 atoms): 16 to 228 s each on 16 vCPUs (AMD EPYC).", "r²SCAN+rVV10 single point on a slab in our DFT code, with a search for lower electronic states, 2 runs (84 to 95 atoms): 87 to 1,349 s each on 16 vCPUs (AMD EPYC).", "optB88-vdW single point on a slab in our DFT code, with a search for lower electronic states, 2 runs (84 to 95 atoms): 23 to 196 s each on 16 vCPUs (AMD EPYC).", "RPBE single point on a slab in our DFT code, with a search for lower electronic states, 2 runs (84 to 95 atoms): 21 to 141 s each on 16 vCPUs (AMD EPYC).", "searches for saddles and their ends with a learned potential, and not DFT (95 atoms): 20 s on one shared H100.", "rev-vdW-DF2 force constants of an adsorbate by finite differences in our DFT code, 2 runs (95 atoms): 637 to 773 s each on 16 vCPUs (AMD EPYC, Intel Xeon)."]}